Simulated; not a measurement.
{"formula": "LiB13C2", "space_group": "Imma", "property": "point defect", "of": {"defect": "P on C's site"}, "method": {"name": "r²SCAN supercell at one k-point, searched from several starting structures in PBEsol, corrected for its size, and set against HSE06's band edges", "program": "VASP 6.6.1, with our DFT code for the band edges and the permittivity, and pydefect 0.10.1 for the correction"}, "notes": ["Charges from +1 to −1 were calculated, in a supercell of 128 atoms whose images lie 9.8 Å apart. There, at one mean-value k-point, away from Γ, VASP relaxed twelve defect structures with PBEsol, and then, with r²SCAN, the best at each charge that the defect held. A relaxation stops, often at its first step in the second functional, once it is predicted to gain under 4 meV more in the first or 8 meV in the second, and that gain is counted. One that runs out of steps may have up to 50 meV left. The size correction (after Kumagai and Oba) uses a static permittivity of 9.3 to 19.3 by axis.", "The remaining notes are on the crystal's structure and ground state.", "The gap in r²SCAN is typically 20 to 30% too narrow, by our tests."], "caution": "Some of these results are doubtful; see the notes after them.", "structure": {"cell": {"a": 5.664, "b": 10.81, "c": 8.028}, "sites": [["Li", "4e", 0, 0.25, 0.1962], ["B", "4e", 0, 0.25, 0.8641], ["B", "8h", 0, 0.0738, 0.6772], ["B", "8h", 0, 0.1667, 0.4878], ["B", "16j", 0.1604, 0.0689, 0.3408], ["B", "16j", 0.2469, 0.0717, 0.9485], ["C", "8h", 0, 0.1193, 0.8704]], "relaxed_in": "r²SCAN", "starting_structure": "a calculated one from the Materials Project"}, "values": {"host_band_gap_eV": 3.39, "stable_charges": [1, 0, -1], "transition_levels": [{"charges": "+1/0", "above_valence_band_eV": 1.46, "below_conduction_band_eV": 1.93}, {"charges": "0/-1", "above_valence_band_eV": 1.69, "below_conduction_band_eV": 1.7}], "formation_energy_with_fermi_level_at_valence_band_top_eV": {"+1": 2.35, "0": 3.81, "-1": 5.5}, "formation_energy_with_fermi_level_in_mid_gap_eV": 3.8, "growth_for_these_energies": {"favours_the_defect": "most", "chemical_potentials_from_elements_at_0_K_eV": {"P": -2.28, "C": -0.91}, "in_equilibrium_with": ["solid LiB₁₅ (structure by analogy)", "solid B₆P from the Materials Project", "solid LiB₁₂CP from the Materials Project"]}, "unpaired_electrons": {"+1": 0, "0": 1, "-1": 0}, "capture_of_a_carrier": {"charge_before": 0, "captures": "electron", "zero_phonon_line_eV": 1.7, "relaxation_energy_eV": 0.53, "mean_phonon_energy_meV": 75, "huang_rhys_factor": 7.0, "classical_barrier_to_nonradiative_capture_eV": 0.66, "emission_peak_if_radiative_eV": 1.18, "emission_width_at_300_K_eV": 0.49}}, "ground_state": {"method": "r²SCAN", "program": "our DFT code", "energy_above_hull_meV_per_atom": 0, "magnetic_order": "none"}, "notes_on_the_results": {"notes": ["Aligned by the mean electrostatic potential, HSE06's valence-band top lies 0.48 eV below r²SCAN's, and its conduction-band bottom 0.10 eV above r²SCAN's, whose gap is 2.81 eV with the supercell's settings. Unless it is said below, a deep level stays put while those edges move, so its depth changes by that edge's shift.", "At a charge of +1, it has 4 B at 1.79 to 1.87 Å, where C had 4 B at 1.41 to 1.63 Å, and one B atom has moved 0.8 Å away from the defect's site. At a charge of 0, with one unpaired electron and 52% of the atoms' spin on one C and one P, it has 4 B at 1.82 to 1.89 Å, where C had 4 B at 1.41 to 1.63 Å, and one B atom has moved 1.1 Å away from the defect's site. At a charge of −1, it has 4 B at 1.80 to 1.83 Å, where C had 4 B at 1.41 to 1.63 Å, and one Li atom has moved 1.0 Å off its site.", "At a charge of 0 the defect can capture an electron from the conduction-band bottom, which frees 1.70 eV. The atoms then move, by 1.5 amu^½ Å in mass-weighted distance, and give 0.53 eV to phonons, so the emission peaks at 1.18 eV. Of that relaxation, 0.10 eV is the correction for the cell's size, mostly for the ions' polarisation beyond it. The motion and its forces are only those within the cell. By the forces that set off that motion, the phonons' mean energy is 75 meV, and so the Huang–Rhys factor is 7.0. That makes the band 0.47 eV wide at half its height in the cold, and 0.49 eV at 300 K. The two states' parabolas cross 0.66 eV up, which is the classical barrier to capture without light. Any error in HSE06's gap passes into these energies. Stiff modes rule the phonons' mean energy, so the Huang–Rhys factor is a lower bound. In our tests in GaN, this method's emission peaks were 0.15 to 0.9 eV too low.", "The charge 0 is stable by only 0.12 eV, which is within this method's error, so it may not be stable at all. Only the nearest neighbours are listed, so longer bonds may be left out. HSE06 often makes so wide a gap too narrow, by a few tenths of an eV or, in the widest, by over 2 eV, so levels may lie further from one edge or both than is given, and one just inside the true gap may be missed. The edges' error also passes into the formation energies of charged states, and of those with a shallow or localised carrier."], "on_the_method": {"known_error": "Twenty donors' levels were 0.15 eV from measured ones on average, but the seven deeper than 0.1 eV were 0.4 off and the worst 1.4; formation energies were 0.5 eV off for Schottky and Frenkel pairs, nearly all in halides, and a like calculation of neutral oxygen vacancies was 0.8 eV off."}}, "run_times": {"this_property": ["Our DFT code, r²SCAN single point (32 atoms, 45 k-points): 7 s on 4 vCPUs (Intel Xeon).", "Our DFT code, HSE06 single point with band energies (32 atoms, 45 k-points, bands at 4 k-points): 1.7 min on 16 vCPUs (AMD EPYC).", "Our DFT code, r²SCAN single point with band energies (32 atoms, 75 k-points, bands at 4 k-points): 9 s on 4 vCPUs (Intel Xeon).", "Our DFT code, r²SCAN DFPT Γ-point phonons, permittivity and Born charges with their ground state (32 atoms, 45 k-points, further k-points of its own for the field's response): 51 s on 16 vCPUs (AMD EPYC).", "Our DFT code, r²SCAN DFPT Γ-point phonons with their ground state (32 atoms, 160 k-points): 94 s on 16 vCPUs (AMD EPYC).", "pydefect, finite-size charge corrections, 37 runs: 2 to 8 s each on 4 vCPUs, summing to 2.4 min.", "Its runs, timed or not, include those on the perfect crystal, and any on an element, but not those behind its hull of competing phases."]}}